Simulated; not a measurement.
{"material": "amorphous Co₈₄Y₁₆", "nominal_atomic_percent": {"Co": 84.0, "Y": 16.0}, "how_its_cells_were_made": "The learned potential PET-OMat-S 1.0 cooled 4 melts of about 100 atoms (starting temperature 1800 to 1900 K) at 14 to 15 K/ps, with its pressure corrected to DFT's, to 45% of their starting temperature, and then to 300 K in a few ps. VASP, in r²SCAN at one k-point, with collinear spin from a ferromagnetic start, then relaxed each glass's atoms and volume at 0 K. So fast a quench leaves more disorder than a real glass has, and the composition may really crystallise or unmix.", "cell": "Number 2 of 4. One cell's values scatter about the glass's.", "atoms_in_the_cell": {"Co": 84, "Y": 16}, "structure": {"method": "A learned potential's quench, relaxed in r²SCAN by VASP.", "cubic_cell_side_angstrom": 11.122, "positions_angstrom": {"Co": [[9.73, 8.61, 9.84], [5.75, 3.62, 2.04], [6.22, 0.66, 8.14], [6.25, 4.74, 10.72], [6.57, 7.47, 7.29], [1.51, 10.89, 7.28], [5.47, 0.74, 10.7], [10.87, 4.43, 1.58], [3.15, 3.29, 7.44], [3.23, 9.77, 6.35], [4.14, 5.14, 1.92], [7.25, 2.91, 3.65], [10.62, 1.76, 8.41], [9.65, 10.2, 4.65], [0.66, 9.54, 2.81], [8.8, 2.25, 5.49], [7.72, 0.85, 10.03], [3.94, 0.94, 6.85], [10.99, 1.01, 4.12], [0.12, 1.98, 1.69], [8.18, 10.97, 6.37], [4.71, 4.29, 8.96], [10.33, 6.5, 0.3], [2.51, 0.64, 4.7], [10.7, 5.98, 8.75], [7.03, 7.83, 3.37], [6.87, 10.24, 4.19], [6.52, 9.62, 1.41], [3.56, 5.46, 10.8], [1.53, 1.93, 6.36], [2.98, 1.29, 10.87], [1.72, 0.48, 2.48], [8.83, 6.56, 6.79], [1.85, 4.42, 5.85], [10.13, 0.0, 2.06], [1.95, 1.55, 8.69], [6.96, 4.66, 8.03], [0.78, 7.74, 10.02], [5.17, 8.36, 5.32], [8.41, 0.83, 3.69], [0.85, 10.18, 5.08], [4.34, 8.2, 7.68], [5.86, 5.16, 3.74], [5.25, 6.53, 9.12], [5.6, 2.8, 7.22], [8.8, 10.1, 0.09], [7.04, 2.55, 0.61], [5.91, 10.0, 6.77], [8.33, 7.91, 0.96], [3.44, 7.66, 10.05], [4.42, 6.96, 3.61], [8.58, 9.52, 2.63], [3.68, 10.76, 8.9], [4.65, 3.04, 0.01], [7.32, 6.3, 5.08], [9.2, 4.16, 7.37], [7.07, 3.88, 5.79], [9.74, 1.23, 11.08], [2.85, 5.19, 3.86], [10.41, 0.58, 6.46], [9.21, 10.96, 8.67], [6.48, 2.77, 9.44], [9.16, 4.76, 5.01], [0.42, 5.0, 3.95], [7.85, 8.64, 5.57], [0.82, 4.98, 10.59], [2.91, 9.63, 3.62], [10.58, 8.71, 1.07], [10.07, 3.16, 3.6], [8.14, 2.02, 7.73], [4.69, 10.86, 4.88], [0.65, 3.77, 8.18], [7.66, 0.46, 1.4], [4.31, 1.89, 9.02], [2.24, 8.97, 8.58], [1.36, 2.82, 4.08], [5.04, 9.15, 3.07], [8.17, 9.06, 7.87], [10.85, 3.19, 5.94], [8.97, 2.35, 1.88], [2.58, 3.56, 9.78], [10.98, 5.67, 6.35], [0.64, 2.43, 10.53], [6.47, 1.24, 5.55]], "Y": [[2.36, 3.34, 1.59], [9.27, 3.68, 10.18], [4.21, 2.88, 4.72], [9.97, 7.4, 3.85], [8.1, 6.6, 9.54], [2.1, 7.49, 5.15], [4.81, 5.6, 6.3], [8.21, 5.14, 2.09], [3.36, 9.77, 0.69], [5.56, 7.08, 1.0], [5.07, 0.89, 2.34], [1.76, 6.87, 1.62], [6.2, 9.37, 9.7], [10.75, 8.67, 7.22], [2.25, 6.04, 8.25], [0.56, 10.63, 10.32]]}}, "density": {"method": "The volume that VASP's r²SCAN gave after the learned potential's quench.", "known_error": "Against 31 measured amorphous metals it was 3% high on average, and its root-mean-square error in a change was 9%.", "g_per_cm3": 7.69}}